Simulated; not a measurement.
{"formula": "YAgS2", "space_group": "P2/m", "property": "effective masses", "method": {"name": "r²SCAN without spin–orbit coupling or phonons, as the bare bands' conductivity masses, averaged over each edge's carriers at 300 K", "program": "The DFT code and BoltzTraP2 26.3.1", "known_error": "In our tests against HSE06 with spin–orbit coupling, r²SCAN's mean masses were 8% off for the electrons of 12 semiconductors and 13% off for the holes of nine, which were mostly too light."}, "notes": ["A carrier's mass is the harmonic mean over directions.", "The distance to the next band is the least at one k-point, among the states within 0.1 eV of the edge.", "Coordinates of k are in the reciprocal axes of the conventional cell.", "The remaining notes are on the crystal's structure and ground state.", "r²SCAN puts Cu's and Ag's filled d levels too high, so such a compound's gap is typically 0.6 to 1.1 eV too narrow, and can close."], "caution": "Some of these results are doubtful; see the notes after them.", "values": {"electron_mass_mₑ": 0.84, "electron_masses_by_direction_mₑ": {"along b": 0.6, "at 8° from [10−1]": 0.88, "at 6° from [101]": 1.3}, "electron_density_of_states_mass_mₑ": 1.5, "effective_density_of_conduction_states_at_300_K_per_cm3": 4.6e+19, "conduction_bottom_at": "zone-boundary point k = (0.5, 0, 0)", "distance_to_the_next_conduction_band_eV": 0.2, "hole_mass_mₑ": 0.73, "hole_masses_by_direction_mₑ": {"along b": 0.47, "at 9° from a": 0.67, "at 9° from the normal to the ab plane": 1.9}, "hole_density_of_states_mass_mₑ": 1.1, "effective_density_of_valence_states_at_300_K_per_cm3": 2.9e+19, "valence_top_at": "Γ", "distance_to_the_next_valence_band_eV": 0.09}, "structure": {"cell": {"a": 6.668, "b": 4.029, "c": 6.958, "beta": 91.64}, "sites": [["Ag", "2m", 0.415, 0, 0.704], ["Y", "1a", 0, 0, 0], ["Y", "1f", 0, 0.5, 0.5], ["S", "2m", 0.2166, 0, 0.3396], ["S", "2n", 0.2234, 0.5, 0.8414]], "relaxed_in": "r²SCAN", "starting_structure": "a calculated one from the Alexandria database"}, "ground_state": {"method": "r²SCAN", "program": "dft", "energy_above_hull_meV_per_atom": 13, "magnetic_order": "none"}, "notes_on_the_results": {"notes": ["HSE06 puts the conduction bottom at Γ, so the electrons' masses may differ from these.", "The remaining notes are on the crystal's structure and ground state.", "The crystal lies 13 meV per atom above another structure of this formula, one built by analogy with a form of YCuS₂, in space group Pnma."]}, "run_times": {"this_property": ["r²SCAN single point with band energies (8 atoms, 48 k-points, bands at 80 k-points): 21 s on 4 vCPUs (Intel Xeon).", "r²SCAN single point with band energies, 4 runs (8 atoms, 48 k-points): from 10 s (bands at 286 k-points) to 14 s (bands at 320 k-points) on 16 vCPUs (Intel Xeon), summing to 48 s.", "BoltzTraP2, band interpolation and Boltzmann transport (8 atoms, 5 bands, 586 irreducible k-points): 5 s on 4 vCPUs (AMD EPYC).", "Together these used 15 vCPU-minutes."]}}